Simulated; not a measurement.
{"formula": "C6H16Cl4N2O4Pd", "space_group": "P-1", "property": "effective masses", "method": {"name": "r²SCAN+rVV10 without spin–orbit coupling or phonons, as the bare bands' conductivity masses, averaged over each edge's carriers at 300 K", "program": "The DFT code and BoltzTraP2 26.3.1"}, "notes": ["A carrier's mass is the harmonic mean over directions.", "The distance to the next band is the least at one k-point, among the states within 0.1 eV of the edge.", "A density-of-states mass gives the effective density of states at 300 K, and can lie under the conductivity mass where a band isn't parabolic.", "Values are capped at 50 mₑ. A heavier mass is only rough, and the interpolation's noise can make it far too light.", "Coordinates of k are in the reciprocal axes of the conventional cell.", "The remaining notes are on the crystal's structure and ground state.", "In a crystal of molecules, the gap in r²SCAN+rVV10 was typically 35 to 45% narrower than by G₀W₀ in our tests."], "values": {"electron_mass_mₑ": 6.9, "electron_masses_by_direction_mₑ": {"at 2° from b": 2.6, "at 8° from [10−1]": 19, "at 26° from [1−11]": "over 50"}, "electron_density_of_states_mass_mₑ": 9.2, "effective_density_of_conduction_states_at_300_K_per_cm3": 7e+20, "conduction_bottom_at": "zone-boundary point k = (0, 0.5, 0.5)", "distance_to_the_next_conduction_band_eV": 1.94, "hole_mass_mₑ": 29, "hole_masses_by_direction_mₑ": {"at 6° from the normal to the bc plane": 13, "at 5° from b": 42, "normal to the ab plane": "over 50"}, "hole_density_of_states_mass_mₑ": 17, "effective_density_of_valence_states_at_300_K_per_cm3": 1.8e+21, "valence_top_at": "zone-boundary point k = (0.5, 0, 0)", "distance_to_the_next_valence_band_eV": 0.0}, "structure": {"cell": {"a": 6.373, "b": 7.295, "c": 8.471, "alpha": 80.38, "beta": 84.49, "gamma": 68.14}, "sites": [["N", "2i", 0.3285, 0.2616, 0.1469], ["H", "2i", 0.1017, 0.847, 0.4534], ["H", "2i", 0.0858, 0.4791, 0.2695], ["H", "2i", 0.2129, 0.2658, 0.0683], ["H", "2i", 0.3169, 0.3779, 0.5205], ["H", "2i", 0.4169, 0.3485, 0.0921], ["H", "2i", 0.4452, 0.1171, 0.1677], ["H", "2i", 0.4601, 0.4556, 0.3479], ["H", "2i", 0.4666, 0.8023, 0.5798], ["Pd", "1a", 0, 0, 0], ["C", "2i", 0.1144, 0.1853, 0.3832], ["C", "2i", 0.2176, 0.3327, 0.2988], ["C", "2i", 0.3938, 0.3414, 0.404], ["O", "2i", 0.0508, 0.7388, 0.5164], ["O", "2i", 0.1935, 0.0096, 0.3613], ["Cl", "2i", 0.1911, 0.6842, 0.9298], ["Cl", "2i", 0.2264, 0.1301, 0.8212]], "relaxed_in": "r²SCAN+rVV10", "starting_structure": "a measured one from the Crystallography Open Database"}, "ground_state": {"method": "r²SCAN+rVV10", "program": "dft", "energy_above_hull_meV_per_atom": 107, "magnetic_order": "none"}, "notes_on_the_results": {"notes": ["Electrons, whose edge lies at the zone-boundary point k = (0, 0.5, 0.5): 2.61 mₑ at 2° from b, 18.8 at 8° from [10−1] and 490 at 26° from [1−11], with a harmonic mean of 6.85. Their density-of-states mass, with all bands and valleys, is 9.19 mₑ. At the edge's own wavevector, the next band lies 2.11 eV higher. Among the states within 0.1 eV of the edge, that vertical distance falls to about 1.94 eV.", "Holes, whose edge lies at the zone-boundary point k = (0.5, 0, 0): 13.1 mₑ at 6° from the normal to the bc plane, 42.0 at 5° from b and 320 normal to the ab plane, with a harmonic mean of 29.0. Their density-of-states mass, with all bands and valleys, is 17.3 mₑ. At the edge's own wavevector, the next band lies 0.07 eV lower. Among the states within 0.1 eV of the edge, that vertical distance falls to zero.", "The remaining notes are on the crystal's structure and ground state.", "Its volume ends 6% smaller than in the measured structure from which it began. The calculation leaves out thermal and zero-point expansion."], "on_the_method": {"known_error": "We have no test on crystals of molecules or on bands as narrow as its electrons' and holes', whose masses depend strongly on the functional, and whose real carriers often hop as small polarons."}}, "run_times": {"this_property": ["r²SCAN+rVV10 single point with band energies, 4 runs (33 atoms, 36 k-points): from 12 s (bands at 82 k-points) to 16 s (bands at 294 k-points) on 16 vCPUs (AMD EPYC), summing to 54 s.", "BoltzTraP2, band interpolation and Boltzmann transport (33 atoms, 5 bands, 336 irreducible k-points): 3 s on 4 vCPUs (AMD EPYC).", "Together these used 15 vCPU-minutes."]}}